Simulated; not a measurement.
{"formula": "Sr3Ni2Ga9", "space_group": "Immm", "property": "relaxed structure and formation energy", "method": {"name": "r²SCAN", "program": "dft", "known_error": "On alloys and other crystals with few anions or none in our tests, it missed measured formation enthalpies by 0.05 eV per atom and volumes by 1.5% on average. Its competing phases and elements may have used any of our builds. Put on one zero, their energies agreed within 0.13 meV per atom in nine of ten, but about one magnetic run in fifty ended in another state."}, "notes": ["A learned potential took the relaxation's first steps, and DFT finished it. No distortion of lower symmetry was looked for, except any that an order of spins or orbitals brings, so the crystal may be unstable against one.", "The hull is built from a list of measured and predicted phases of these elements, in the same method. Most of those were relaxed by a learned potential and then loosely by DFT, which in a few left the potential's cell as it was.", "In our tests the cohesive energies of 22 transition metals missed by 0.4 eV per atom on average, and a compound carries its elements' errors in proportion.", "The states at the Fermi level are averaged over about 0.1 eV.", "A label such as Sr1 counts that element's sites, in the structure's order.", "The formation energy is relative to fcc Sr (ferromagnetic in r²SCAN, unlike the real metal; the moments lower that metal by about 8 meV per Sr atom), ferromagnetic fcc Ni and α-Ga.", "Our list of phases has no other structure of this formula, so none was compared."], "values": {"formation_energy_eV_per_atom": -0.426, "energy_above_hull_meV_per_atom": 114, "cohesive_energy_eV_per_atom": 3.3, "band_gap_eV": 0.0, "states_at_fermi_level_per_eV_per_atom": 0.42, "unenhanced_sommerfeld_coefficient_mJ_per_K2_per_mol_of_atoms": 1.0, "density_g_per_cm3": 6.01, "volume_Å3_per_atom": 19.89, "magnetic_order": "none", "dimensions_of_bonding": 3, "is_polar": false, "nearest_neighbours_Å": {"Ni–Ga": 2.42, "Ga–Ga": 2.61, "Sr–Ga": 3.17}, "neighbours": {"Sr1": "12 Ga (4 at 3.36 and 8 at 3.42 Å), 4 Ni at 3.59 Å and 2 Sr at 3.83 Å", "Sr2": "12 Ga (10 at 3.17 to 3.24 and 2 at 3.63 Å), 2 Ni at 3.37 Å and 1 Sr at 3.83 Å", "Ni": "8 Ga (2 at 2.42, 4 at 2.55 and 2 at 3.21 Å) and 4 Sr (2 at 3.37 and 2 at 3.59 Å)", "Ga1": "4 Ga at 2.66 Å, 4 Sr at 3.17 Å and 4 Ni at 3.21 Å", "Ga2": "2 Ni at 2.55 Å, 5 Ga at 2.61 to 2.81 Å and 3 Sr (2 at 3.24 and 1 at 3.36 Å)", "Ga3": "1 Ni at 2.42 Å, 3 Ga (2 at 2.61 and 1 at 2.76 Å) and 5 Sr (2 at 3.22, 2 at 3.42 and 1 at 3.63 Å) [3 more Ga at 3.36 to 3.51 Å]"}, "lowest_mixture_of_other_formulas": [{"formula": "SrGa2", "space_group": "P6/mmm", "share_of_atoms": 0.643, "formation_energy_eV_per_atom": -0.602, "structure_is_from": "the Materials Project"}, {"formula": "Ni2Ga3", "space_group": "P-3m1", "share_of_atoms": 0.357, "formation_energy_eV_per_atom": -0.426, "structure_is_from": "the Materials Project"}], "energy_above_that_mixture_meV_per_atom": 114}, "structure": {"cell": {"a": 4.241, "b": 10.614, "c": 12.375}, "sites": [["Sr", "2a", 0, 0, 0], ["Sr", "4i", 0, 0, 0.3094], ["Ni", "4h", 0, 0.2269, 0.5], ["Ga", "2d", 0.5, 0, 0.5], ["Ga", "8l", 0, 0.2873, 0.1134], ["Ga", "8l", 0, 0.3415, 0.3313]], "relaxed_in": "r²SCAN", "before_relaxation": {"source": "a calculated one from the Alexandria database", "space_group": "Immm", "cell": {"a": 4.304, "b": 10.571, "c": 12.565}, "sites": [["Sr", "2a", 0, 0, 0], ["Sr", "4i", 0, 0, 0.3131], ["Ni", "4h", 0, 0.2302, 0.5], ["Ga", "2d", 0.5, 0, 0.5], ["Ga", "8l", 0, 0.2846, 0.1146], ["Ga", "8l", 0, 0.3499, 0.3323]]}}, "notes_on_the_results": {"notes": ["No lower state came from starting with parallel or opposed spins."]}, "run_times": {"relaxation_and_ground_state": ["The learned potential PET-OMat, first guess at the structure, which DFT may not use (14 atoms): 10 s on 4 vCPUs (AMD EPYC).", "r²SCAN single point, 3 runs (14 atoms): from 26 s (135 k-points, light settings) to 34 s (40 k-points, spin-polarised) on 4 vCPUs (Intel Xeon), summing to 86 s.", "r²SCAN single point, 8 runs: from 6 s (14 atoms, 135 k-points, spin-polarised, light settings) to 45 s (28 atoms, 72 k-points, spin-polarised, light settings) on 16 vCPUs, summing to 3.3 min.", "r²SCAN relaxation, 2 runs (14 atoms): 12 s (135 k-points, 7 steps) and 36 s (324 k-points, 6 steps) on 16 vCPUs.", "r²SCAN single point with band energies (14 atoms, 160 k-points, bands at 135 k-points): 32 s on 16 vCPUs (Intel Xeon).", "Together these used 80 vCPU-minutes."]}}